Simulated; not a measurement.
{"material": "amorphous Sb₃₇Ge₃₁Se₃₂", "nominal_atomic_percent": {"Ge": 31.0, "Sb": 37.0, "Se": 32.0}, "how_its_cells_were_made": "A learned potential (a NEP) cooled 6 melts of about 100 atoms (starting temperature 1200 K) at 0.7 K/ps, under 0.3 GPa, and another, PET-MAD, annealed them. VASP, in r²SCAN+rVV10 without spin, then relaxed each glass's atoms and volume at 0 K. The melts were cooled under a load, which was chosen to bring six trial glasses near their measured densities. So fast a quench leaves more disorder than a real glass has, and the composition may really crystallise or unmix.", "cell": "Number 3 of 6. One cell's values scatter about the glass's.", "atoms_in_the_cell": {"Ge": 30, "Sb": 36, "Se": 31}, "structure": {"method": "A learned potential's quench, last relaxed in r²SCAN+rVV10 by our DFT code.", "cubic_cell_side_angstrom": 14.033, "positions_angstrom": {"Ge": [[11.9, 1.88, 5.46], [5.03, 1.98, 2.89], [5.27, 0.32, 13.12], [13.35, 8.33, 6.88], [8.29, 12.68, 10.95], [0.92, 13.5, 13.03], [3.71, 11.62, 5.76], [11.85, 6.33, 6.6], [13.62, 7.3, 3.38], [9.68, 13.6, 7.28], [10.74, 2.74, 7.58], [9.78, 6.82, 0.02], [2.37, 0.11, 11.06], [8.24, 3.53, 7.75], [10.7, 1.96, 3.31], [3.63, 10.49, 2.34], [4.3, 0.03, 1.38], [4.38, 8.34, 11.12], [12.19, 5.34, 4.33], [7.02, 4.07, 12.09], [5.93, 6.6, 8.29], [2.23, 7.21, 0.68], [11.37, 12.44, 3.68], [0.95, 8.37, 9.66], [3.46, 6.09, 11.31], [10.82, 4.66, 0.41], [8.99, 1.08, 10.57], [2.05, 0.24, 6.75], [4.7, 2.96, 7.36], [1.87, 13.54, 1.29]], "Sb": [[8.34, 7.72, 10.06], [8.66, 10.92, 0.33], [12.89, 2.03, 1.67], [3.85, 12.32, 9.66], [13.18, 13.46, 5.39], [12.54, 11.68, 10.66], [5.79, 12.04, 11.91], [10.78, 7.73, 11.71], [9.09, 13.89, 3.32], [13.46, 4.91, 0.7], [1.42, 3.34, 9.06], [7.74, 10.57, 4.02], [7.2, 6.24, 13.82], [10.54, 10.06, 4.65], [2.41, 10.16, 11.06], [9.31, 9.21, 7.67], [13.91, 7.55, 13.39], [6.66, 9.39, 6.36], [9.97, 10.75, 11.83], [12.6, 4.46, 8.49], [12.74, 0.96, 13.01], [9.18, 2.55, 12.89], [6.77, 8.66, 12.32], [9.96, 4.52, 2.99], [6.96, 4.7, 4.96], [3.79, 5.24, 13.79], [0.03, 3.43, 12.33], [5.26, 5.31, 2.68], [0.22, 10.87, 12.9], [4.06, 2.13, 11.57], [10.07, 13.37, 0.66], [8.67, 4.88, 10.08], [11.35, 4.82, 11.12], [2.4, 2.77, 13.83], [9.89, 8.82, 1.91], [12.41, 9.1, 9.33]], "Se": [[4.2, 0.61, 8.07], [1.46, 11.34, 2.13], [7.48, 8.27, 2.81], [0.61, 0.85, 9.52], [13.64, 3.52, 4.94], [1.48, 7.53, 7.49], [4.06, 8.85, 0.68], [0.79, 0.87, 2.94], [12.27, 12.17, 1.46], [11.0, 0.85, 9.15], [1.87, 6.73, 3.01], [6.47, 3.32, 1.47], [9.5, 6.71, 6.63], [11.59, 12.03, 6.98], [3.32, 3.6, 3.23], [7.33, 1.6, 8.95], [8.44, 11.94, 8.67], [5.82, 11.81, 6.9], [4.67, 4.88, 9.65], [1.07, 6.31, 10.94], [5.41, 12.04, 1.98], [6.16, 2.15, 5.1], [2.33, 3.4, 6.66], [4.98, 5.95, 6.11], [13.78, 9.3, 4.76], [7.52, 0.69, 13.88], [3.36, 13.63, 4.6], [3.76, 9.55, 4.52], [12.91, 8.68, 1.57], [4.62, 8.67, 8.77], [1.87, 11.68, 7.25]]}}, "density": {"method": "The volume that VASP's r²SCAN+rVV10 gave after the learned potential's quench.", "known_error": "It was about 4% under the measured density in 32 chalcogenide glasses and films.", "g_per_cm3": 5.41}, "thermal_conductivity": {"method": "Calculated by the harmonic theory of Allen and Feldman, in r²SCAN+rVV10 without spin, by our plane-wave PAW DFT code. That relaxed the cell's atoms again at its volume, to 0.003 eV/Å, and found its force constants by perturbation theory, at 300 eV and Γ. They were interpolated to 4×4×4 wavevectors. The long-ranged forces of the Born charges are left out in this cell, where the filled and empty levels at that k-point, which may be a defect's, lie within 0.5 eV, and the levels there are smeared by 0.05 eV. A mode's diffusivity sums its couplings to the others by the heat flux, and we gave that sum's delta function a Gaussian's standard deviation of 0.4 meV, which is four spacings of the lower half of the modes. The modes have Bose–Einstein statistics, and the structure is frozen at every temperature. Anharmonicity, the long free paths of sound waves, any electrons' heat and a film's interfaces are left out.", "known_error": "It usually reads low, and it failed its check on changes. For about 35 chalcogenide glasses and films at room temperature, it gave a median of about 0.75 of the measured value, and 0.6 to 1.15 for eight in ten. Most bulk selenides read about 0.7, as did Ge₂Sb₂Te₅, the best-measured film, while one laboratory's films and two Te-rich glasses mostly read high. It followed the changes among bulk Ge–Ga–Se glasses, but among like tellurides it did worse than assuming none. Other temperatures are unchecked, and many such glasses soften or crystallise below 600 K.", "at_300_k_w_per_m_k": 0.174, "along_x_y_and_z_at_300_k_w_per_m_k": [0.15, 0.18, 0.192], "by_temperature_w_per_m_k": {"100 K": 0.161, "150 K": 0.169, "200 K": 0.172, "250 K": 0.173, "300 K": 0.174, "400 K": 0.175, "500 K": 0.175, "600 K": 0.175}}, "run_times": ["r²SCAN+rVV10 relaxation, perturbation theory and Allen–Feldman sums in our DFT code (97 atoms): 862 s on 16 vCPUs (AMD EPYC)."]}